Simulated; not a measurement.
{"formula": "K2NaNiF6", "space_group": "I4/mmm", "property": "infrared spectrum", "method": {"name": "r²SCAN+U (U = 2.4 eV on Ni), from the harmonic vibrations at Γ and the Born charges, with those charges from Berry phases, and with the electronic permittivity in HSE06", "program": "dft", "known_error": "In our tests of r²SCAN on 200 measured infrared and Raman lines of 41 crystals, half of the frequencies were within 1.6% and nine in ten within 7%, soft ones worst, but no intensity was compared with a measurement; none of those tests was on a magnet."}, "notes": ["In our tests HSE06's electronic permittivity was 5% below the measured one in MnO, and 7 to 25% below PBEsol+U's in four oxides.", "By symmetry, the optical modes are 2A1g + 2B1g + B2g + 3Eg, seen in Raman spectra alone; 4A2u + 5Eu, seen in infrared spectra alone; and A2g + B1u, seen in neither.", "Only a few kinds of bond are examined in naming a mode's motion, so it may also stretch others.", "The lines are at their harmonic, transverse frequencies. Stability away from Γ wasn't calculated. Intensities are areas, averaged over directions and for a mole of the formula as it's written. A relative one has the largest as 100, and is null where symmetry forbids the line. Brackets give the direction of the field that is absorbed. Only the main shares of the kinetic energy are given.", "The remaining notes are on the crystal's structure and ground state.", "In our tests on five chlorides and bromides, the gap in r²SCAN with a U was up to 1.5 eV too narrow. We have tested no fluoride, whose gap may be several eV too narrow.", "r²SCAN+U can choose the wrong magnetic order, or give one to a crystal that really has none.", "With a U, an order of the d orbitals can distort a crystal far more than it really does."], "caution": "The crystal's structure or ground state is in some doubt; see the notes after the results.", "values": {"infrared_active_lines": 9, "strongest_line_cm-1": 491, "its_intensity_km_per_mol": 630, "total_intensity_km_per_mol": 1625, "highest_polar_longitudinal_frequency_cm-1": 685, "lines": [{"frequency_cm-1": 44, "symmetry": "Eg", "relative_intensity": null, "raman_active": true, "kinetic_energy": "F 100%", "motion": "turns NiF₆ groups"}, {"frequency_cm-1": 57, "symmetry": "A2g", "relative_intensity": null, "raman_active": false, "kinetic_energy": "F 100%", "motion": "turns NiF₆ groups"}, {"frequency_cm-1": 119, "symmetry": "A2u (∥ c)", "relative_intensity": 18, "raman_active": false, "kinetic_energy": "K 71%, F 19%"}, {"frequency_cm-1": 122, "symmetry": "Eg", "relative_intensity": null, "raman_active": true, "kinetic_energy": "K 100%"}, {"frequency_cm-1": 123, "symmetry": "Eu (⊥ c)", "relative_intensity": 35, "raman_active": false, "kinetic_energy": "K 71%, F 19%"}, {"frequency_cm-1": 125, "symmetry": "B1g", "relative_intensity": null, "raman_active": true, "kinetic_energy": "K 100%"}, {"frequency_cm-1": 131, "symmetry": "B2g", "relative_intensity": null, "raman_active": true, "kinetic_energy": "F 100%", "motion": "stretches Ni–F antisymmetrically"}, {"frequency_cm-1": 195, "symmetry": "B1u", "relative_intensity": null, "raman_active": false, "kinetic_energy": "F 100%", "motion": "bends NiF₆ groups"}, {"frequency_cm-1": 202, "symmetry": "Eu (⊥ c)", "relative_intensity": 9, "raman_active": false, "kinetic_energy": "F 97%", "motion": "bends NiF₆ groups"}, {"frequency_cm-1": 234, "symmetry": "A2u (∥ c)", "relative_intensity": 20, "raman_active": false, "kinetic_energy": "Na 72%, F 28%"}, {"frequency_cm-1": 242, "symmetry": "Eu (⊥ c)", "relative_intensity": 22, "raman_active": false, "kinetic_energy": "Na 75%, F 24%"}, {"frequency_cm-1": 249, "symmetry": "B1g", "relative_intensity": null, "raman_active": true, "kinetic_energy": "F 100%", "motion": "bends NiF₆ groups"}, {"frequency_cm-1": 269, "symmetry": "Eg", "relative_intensity": null, "raman_active": true, "kinetic_energy": "F 100%", "motion": "bends NiF₆ groups"}, {"frequency_cm-1": 308, "symmetry": "A2u (∥ c)", "relative_intensity": 0, "raman_active": false, "kinetic_energy": "F 52%, Ni 29%, Na 18%", "motion": "bends NiF₆ groups"}, {"frequency_cm-1": 333, "symmetry": "Eu (⊥ c)", "relative_intensity": 1, "raman_active": false, "kinetic_energy": "F 55%, Ni 33%", "motion": "bends NiF₆ groups"}, {"frequency_cm-1": 477, "symmetry": "A1g", "relative_intensity": null, "raman_active": true, "kinetic_energy": "F 100%", "motion": "stretches Ni–F"}, {"frequency_cm-1": 491, "symmetry": "Eu (⊥ c)", "relative_intensity": 100, "raman_active": false, "kinetic_energy": "F 64%, Ni 35%", "motion": "stretches Ni–F antisymmetrically"}, {"frequency_cm-1": 574, "symmetry": "A1g", "relative_intensity": null, "raman_active": true, "kinetic_energy": "F 100%", "motion": "stretches Ni–F"}, {"frequency_cm-1": 639, "symmetry": "A2u (∥ c)", "relative_intensity": 52, "raman_active": false, "kinetic_energy": "F 60%, Ni 40%", "motion": "stretches Ni–F antisymmetrically"}]}, "structure": {"cell": {"a": 5.828, "c": 7.991}, "sites": [["K", "4d", 0, 0.5, 0.25], ["Na", "2a", 0, 0, 0], ["Ni", "2b", 0, 0, 0.5], ["F", "4e", 0, 0, 0.2771], ["F", "8h", 0.2675, 0.2675, 0]], "relaxed_in": "r²SCAN+U (U = 2.4 eV on Ni)", "starting_structure": "a calculated one from the Materials Project"}, "ground_state": {"method": "r²SCAN+U", "program": "dft", "energy_above_hull_meV_per_atom": 0, "magnetic_order": "ferromagnetic", "kind_of_order_is_decided_in_this_method": false}, "notes_on_the_results": {"notes": ["The Born charges, as means over directions and each element's atoms, are 1.17 for K, 1.23 for Na, 2.21 for Ni and −0.96 for F. A line's dipole needn't follow from the mean Born charges, since their principal values run from −1.50 to −0.56 for F.", "The remaining notes are on the crystal's structure and ground state.", "The crystal's relaxation began in space group Fm-3m with 10 atoms in the primitive cell, and didn't keep that symmetry.", "The magnetic order is undecided, since the lowest states are too close to rank with confidence.", "The gap depends on the order: in r²SCAN+U and on the same k-points, another state, with opposed spins and no net moment, has a gap that is 0.23 eV wider."]}, "run_times": {"this_property": ["r²SCAN+U finite-difference Γ-point phonons with their ground state (10 atoms, 192 k-points, spin-polarised): 1.8 min on 16 vCPUs (AMD EPYC).", "r²SCAN+U single point with Berry-phase polarisation, 10 runs (10 atoms, 7×7×7 k-mesh, spin-polarised): 14 to 33 s each on 4 vCPUs (AMD EPYC), summing to 4.2 min.", "r²SCAN+U single point with Berry-phase polarisation, 3 runs (10 atoms, 7×7×7 k-mesh, spin-polarised): 24 to 26 s each on 16 vCPUs (AMD EPYC), summing to 75 s.", "HSE06 single point (10 atoms, 75 k-points, spin-polarised): 52 s on 16 vCPUs (AMD EPYC).", "HSE06 DFPT permittivity and Born charges with their ground state (10 atoms, 75 k-points, further k-points of its own for the field's response, spin-polarised): 97 s on 32 vCPUs (AMD EPYC).", "Together these used 2.2 vCPU-hours."]}}